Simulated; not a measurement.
{"formula": "SrAu3In3", "space_group": "Pmmn", "property": "optical response and colour of a metal", "method": {"name": "r²SCAN", "program": "dft", "known_error": "In our tests on 21 metals, its reflectance near 633 nm missed the measured one by 4 percentage points in the median, but by 19 to 28 in copper, TiN and AuAl₂, and in an earlier test by 38 in VN."}, "notes": ["The spectrum is that of independent particles, without local fields or spin–orbit coupling. The free electrons' damping isn't calculated, but taken as 0.1 eV. The transitions between bands are smeared by 0.1 eV, and their lifetimes, which would smooth peaks and dips, are left out.", "A reflectance is a flat surface's at normal incidence, and the colour is that of its mirror reflection in daylight. They and ε are means over polarisations. The film is free-standing and has that mean ε, and the sunlight is AM1.5G. The sphere is far smaller than the wavelength, and a value for a range is a mean over photon energy. The dip is the lowest clear local minimum from 390 to 750 nm, and its place is only rough.", "r²SCAN puts the filled d bands of Au too high, so any transitions from them begin too low, in a true metal by some tenths of an eV.", "The lowest plasmon is taken as the first energy at which ε₁ rises through zero with an ε₂ under 2, or under 5 if that zero is sharp. The strongest peak of energy loss can lie far higher. Over 8 eV ε₁ often grazes zero, so the plasmon can be many eV wide, and another zero could have counted. Its energy hasn't been tested against measurement."], "structure": {"origin_choice": 2, "cell": {"a": 4.57, "b": 7.838, "c": 9.171}, "sites": [["Sr", "2a", 0.25, 0.25, 0.2275], ["Au", "2b", 0.25, 0.75, 0.4517], ["Au", "4e", 0.25, 0.0202, 0.91], ["In", "2b", 0.25, 0.75, 0.131], ["In", "4e", 0.25, 0.053, 0.6145]], "relaxed_in": "r²SCAN", "starting_structure": "a calculated one from the Materials Project"}, "values": {"unscreened_plasma_energy_of_free_electrons_eV": 4.77, "least_unscreened_plasma_energy_over_polarisations_eV": 4.26, "polarisation_of_plasmon_and_onset": "along a", "lowest_plasmon_eV": 10.98, "interband_onset_eV": null, "reflectance_percent": {"450 nm": 62, "550 nm": 59, "633 nm": 70, "650 nm": 71}, "permittivity_at_633_nm": {"ε1": -13, "ε2": 14}, "dip_in_reflectance": {"wavelength_nm": 520, "reflectance_percent": 57}, "interband_ε2": {"0.5 eV": 74, "0.75 eV": 55, "1 eV": 55, "1.25 eV": 39, "1.5 eV": 26, "2 eV": 13, "3 eV": 11, "5 eV": 4.2}, "plasmonic_quality_−ε1/ε2_at_633_nm": 0.92, "colour_CIELAB": {"L*": 82, "a*": 6, "b*": 0, "C*": 6}, "sunlight_absorbed_by_an_opaque_piece_percent": 30, "daylight_through_a_10_nm_film_percent": 29, "width_of_hyperbolic_range_eV": 0.0, "absorption_of_a_small_sphere_in_water_um2_per_um3": {"400 to 700 nm": 18, "700 to 1350 nm": 3.5}, "mean_interband_ε2_from_800_to_2500_nm": 48}, "ground_state": {"method": "r²SCAN", "program": "dft", "energy_above_hull_meV_per_atom": 0, "magnetic_order": "none"}, "notes_on_the_results": {"notes": ["The free electrons' plasma energy is 4.77 eV (5.4 along a, 4.6 along b and 4.3 along c). The plasmon is given for light polarised along a, where the crystal conducts best. With the transitions between bands, the lowest plasmon lies at 10.98 eV, where that polarisation's ε₁ rises through zero and ε₂, with the free electrons' part, is 1.1.", "For light polarised along a, the ε₂ of the transitions between bands is already over 1 at 0.3 eV, the lowest energy that is looked at, so no onset is given. A clear window, in which it stays under 1 just above the plasmon, is looked for only where the plasmon lies under 5 eV.", "At 633 nm, by axis, ε is −15 + 12i along a, −8.2 + 15i along b and −15 + 14i along c. Depending on the polarisation, it reflects 74% along a, 62% along b and 73% along c, a contrast of 12 points.", "The absorption of a small sphere of it in water has no strong, clear peak between 0.5 and 5 eV, but rises to 122 μm² per μm³ by 5 eV. The sphere's plasmon needs ε₁ near −3.5 and a small ε₂."]}, "run_times": {"this_property": ["r²SCAN single point with independent-particle optics (14 atoms, 200 k-points, 102 empty bands): 49 min on 4 vCPUs (AMD EPYC)."]}}